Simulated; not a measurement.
{"formula": "Ti3Zn2Ga4", "space_group": "C2/m", "property": "Bader charges", "method": {"name": "r²SCAN, with Bader's analysis of the density", "program": "our DFT code", "known_error": "In our tests on over 100 crystals, our DFT code's and VASP's mean charges of an element differed by 0.01 e in the median, and by about 0.3 e at most, in perchlorates, where our DFT code's match a calculation with all the electrons."}, "notes": ["A Bader charge is not an oxidation state: in a salt it's usually smaller, and in an alloy it also counts how the atoms share the space.", "Our own script averages the atoms' charges, and gives any maximum of the density on a bond between two like atoms of a non-metal or metalloid to those atoms.", "Electrons between the atoms, as in an electride, count as an atom's unless the density has a maximum there."], "values": {"mean_charges_e": {"Ti": 1.17, "Zn": -0.45, "Ga": -0.65}, "mean_basin_volumes_Å3": {"Ti": 11.6, "Zn": 15.4, "Ga": 17.7}}, "structure": {"cell": {"a": 9.419, "b": 4.196, "c": 7.855, "beta": 118.34}, "sites": [["Ti", "2a", 0, 0, 0], ["Ti", "4i", 0.3349, 0, 0.3316], ["Zn", "4i", 0.3875, 0, 0.7194], ["Ga", "4i", 0.0615, 0, 0.3924], ["Ga", "4i", 0.285, 0, 0.9473]], "relaxed_in": "r²SCAN", "starting_structure": "a calculated one from the Alexandria database"}, "ground_state": {"method": "r²SCAN", "program": "our DFT code", "energy_above_hull_meV_per_atom": 66, "magnetic_order": "none"}, "run_times": {"this_property": ["Our DFT code, r²SCAN single point with Bader charges (9 atoms, 720 k-points): 9 s on 16 vCPUs (AMD EPYC)."]}}